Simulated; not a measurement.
{"formula": "CePO4", "space_group": "P2_1/c", "property": "the elastic constants, and the bulk, shear and Young's moduli", "method": {"name": "small strains, starting from the crystal as relaxed in optB86b-vdW", "program": "VASP 6.6.1", "run_in": "optB86b-vdW", "as_run": ["VASP strained the relaxed crystal, in optB86b-vdW."], "in_general": "The cell is strained slightly along each independent direction, its atoms are relaxed, and the elastic constants are read from the stresses, in the ground state's own method and magnetic order. The moduli are Hill's means for a dense polycrystal at 0 K. They say how a perfect crystal gives at first, and nothing of when it yields or breaks. Our DFT code, VASP or ABINIT gives the forces and stresses, and our own scripts fit the constants to them. Outside our DFT code they also relax the atoms, and they correct VASP's stress for its cutoff."}, "notes": ["VASP strained the relaxed crystal, in optB86b-vdW."], "structure": {"cell": {"a": 6.473, "b": 7.032, "c": 8.219, "beta": 126.39}, "sites": [["Ce", "4e", 0.1816, 0.1589, 0.2835], ["P", "4e", 0.3088, 0.6637, 0.1953], ["O", "4e", 0.116, 0.6668, 0.6173], ["O", "4e", 0.1935, 0.506, 0.2509], ["O", "4e", 0.3326, 0.6067, 0.0245], ["O", "4e", 0.4134, 0.2141, 0.1265]], "relaxed_in": "optB86b-vdW", "starting_structure": "a measured one from the Crystallography Open Database"}, "values": {"bulk_modulus_in_GPa": null, "shear_modulus_in_GPa": null, "Young's_modulus_in_GPa": null}, "notes_on_the_results": {"notes": ["Stiffness: no result. A strained cell's calculation didn't finish."]}, "run_times": {"this_calculation": ["The learned potential PET-OMat, finite-difference Hessian to precondition DFT's relaxation, 5 runs (24 atoms): 12 to 18 s each on 4 vCPUs (AMD EPYC), summing to 73 s.", "VASP, optB86b-vdW relaxation in a fixed cell for the elastic constants, 4 runs (24 atoms, 448 k-points, spin-polarised, 3 steps): 97 min to 2.0 h each on 32 vCPUs, summing to 7.3 h.", "VASP, optB86b-vdW relaxation in a fixed cell for the elastic constants, unfinished (24 atoms, 448 k-points, spin-polarised): 5.0 h on 32 vCPUs (AMD EPYC).", "Together these used 393 vCPU-hours."]}}